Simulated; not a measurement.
{"formula": "C9H9BrN2O4", "space_group": "P-1", "property": "effective masses", "method": {"name": "r²SCAN+rVV10 without spin–orbit coupling or phonons, as the bare bands' conductivity masses, averaged over each edge's carriers at 300 K", "program": "The DFT code and BoltzTraP2 26.3.1"}, "notes": ["A carrier's mass is the harmonic mean over directions.", "The distance to the next band is the least at one k-point, among the states within 0.1 eV of the edge.", "A density-of-states mass gives the effective density of states at 300 K, and can lie under the conductivity mass where a band isn't parabolic.", "Values are capped at 50 mₑ. A heavier mass is only rough, and the interpolation's noise can make it far too light.", "Coordinates of k are in the reciprocal axes of the conventional cell.", "The remaining notes are on the crystal's structure and ground state.", "In a crystal of molecules, the gap in r²SCAN+rVV10 was typically 35 to 45% narrower than by G₀W₀ in our tests."], "values": {"electron_mass_mₑ": 9.5, "electron_masses_by_direction_mₑ": {"at 3° from c": 4.2, "at 4° from the normal to the bc plane": 18, "at 4° from the normal to the ac plane": "over 50"}, "electron_density_of_states_mass_mₑ": 7.8, "effective_density_of_conduction_states_at_300_K_per_cm3": 5.4e+20, "conduction_bottom_at": "zone-boundary point k = (0.5, 0, 0)", "distance_to_the_next_conduction_band_eV": 0.02, "hole_mass_mₑ": 16, "hole_masses_by_direction_mₑ": {"at 25° from the normal to the bc plane": 9.4, "at 9° from [011]": 18, "at 16° from [1−11]": 37}, "hole_density_of_states_mass_mₑ": 8.6, "effective_density_of_valence_states_at_300_K_per_cm3": 6.3e+20, "valence_top_at": "zone-boundary point k = (0.5, 0.5, 0)", "distance_to_the_next_valence_band_eV": 0.03}, "structure": {"cell": {"a": 5.613, "b": 9.448, "c": 10.088, "alpha": 82.72, "beta": 75.85, "gamma": 86.72}, "sites": [["C", "2i", 0.0614, 0.0823, 0.1224], ["C", "2i", 0.0897, 0.4072, 0.2924], ["C", "2i", 0.1165, 0.293, 0.5341], ["C", "2i", 0.1421, 0.716, 0.3852], ["C", "2i", 0.1654, 0.2798, 0.9443], ["C", "2i", 0.1792, 0.8603, 0.8424], ["C", "2i", 0.212, 0.3431, 0.4023], ["C", "2i", 0.2315, 0.1519, 0.0173], ["C", "2i", 0.2411, 0.7358, 0.9127], ["H", "2i", 0.1095, 0.9827, 0.1773], ["H", "2i", 0.1243, 0.579, 0.075], ["H", "2i", 0.2449, 0.2541, 0.5959], ["H", "2i", 0.2512, 0.6276, 0.5461], ["H", "2i", 0.267, 0.4382, 0.7847], ["H", "2i", 0.4107, 0.3405, 0.3675], ["H", "2i", 0.4186, 0.1114, 0.9864], ["H", "2i", 0.4211, 0.6831, 0.8903], ["H", "2i", 0.4948, 0.3082, 0.8082], ["O", "2i", 0.1442, 0.5773, 0.6807], ["O", "2i", 0.1847, 0.7652, 0.2628], ["O", "2i", 0.2274, 0.4457, 0.1772], ["O", "2i", 0.3219, 0.67, 0.4423], ["N", "2i", 0.0696, 0.6696, 0.0168], ["N", "2i", 0.323, 0.3513, 0.8421], ["Br", "2i", 0.414, 0.9577, 0.6978]], "relaxed_in": "r²SCAN+rVV10", "starting_structure": "a measured one from the Crystallography Open Database"}, "ground_state": {"method": "r²SCAN+rVV10", "program": "dft", "energy_above_hull_meV_per_atom": 242, "magnetic_order": "none"}, "notes_on_the_results": {"notes": ["Electrons, whose edge lies at the zone-boundary point k = (0.5, 0, 0): 4.19 mₑ at 3° from c, 17.7 at 4° from the normal to the bc plane and 52 at 4° from the normal to the ac plane, with a harmonic mean of 9.55. Their density-of-states mass, with all bands and valleys, is 7.76 mₑ. At the edge's own wavevector, the next band lies 0.17 eV higher. Among the states within 0.1 eV of the edge, that vertical distance falls to about 0.02 eV."], "on_the_method": {"known_error": "We have no test on crystals of molecules or on bands as narrow as its electrons' and holes', whose masses depend strongly on the functional, and whose real carriers often hop as small polarons."}}, "run_times": {"this_property": ["r²SCAN+rVV10 single point with band energies, 5 runs (50 atoms, 20 k-points): from 9 s (bands at 20 k-points) to 62 s (bands at 320 k-points) on 16 vCPUs, summing to 3.1 min.", "BoltzTraP2, band interpolation and Boltzmann transport (50 atoms, 5 bands, 350 irreducible k-points): 5 s on 4 vCPUs (AMD EPYC).", "Together these used 50 vCPU-minutes."]}}